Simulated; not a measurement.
{"film": "amorphous In–Ga oxide (In:Ga = 1:1)", "defect": "an oxygen vacancy", "series": "Oxygen vacancies in amorphous In–Ga oxide (In:Ga = 1:1), from site to site", "method": "Plane-wave PAW DFT in our DFT code, at the one k-point (¼, ¼, ¼) and at the film's own fixed lattice. r²SCAN found the structures, with the middle of a smooth cutoff at 330 eV in the searches and then at 540 eV. HSE06, DD-PBE0 and HISS are single points at those structures, at 510 eV. DD-PBE0 has 1/ε∞ = 0.275 of exact exchange, by the film's calculated ε∞, and HISS is a double range-separated hybrid. An even number of electrons was relaxed without spin, and then tested for a lower magnetic state in r²SCAN, but in the hybrids only at saddles with a narrow gap. \"HSE06, relaxed\" is no single point, but has each structure converged again in HSE06. At each charge DFT relaxed starting structures about the site, and for a full shell that stayed there a learned potential proposed more. The lowest form at the site was taken, which needn't be the lowest in the cell. Where hops were searched, it then settled, step by step, into any lower minimum that it reaches with its electrons kept, either over less than 0.2 eV or, if that minimum is no hop away, by a way no higher than its lowest hop. Values are for the settled form unless they say otherwise. A vacancy lies at that O site of the perfect film which is left over when all O are matched to those by the least movement, so it can move while trapped electrons stay on some of the same metals. An ionised one often settles at another site, and its main level then includes that move. Annealing, which wasn't done, would let an ionised one find lower sites and the glass close up further about it, and so raise its levels. A formation energy has the Fermi level at the conduction edge, counts O from ½O₂ and H from ½H₂ at rest, and has Kumagai and Oba's correction for a charge's images. A level (q/q′) is the Fermi level at which those charges tie. Levels are counted from the same method's conduction edge in the perfect cell, with its atoms at rest, so a negative one is in the gap and a positive one in the band. That edge is at Γ, from a 2×2×2 mesh. Electrons that spread over more than a quarter of the atoms are the band's, and give no value. Atoms' shares and charges, lengths and harmonic wavenumbers are r²SCAN's. A free energy adds the ideal gas and three modes for each atom that comes or goes, and no other change in the film's vibrations or edges. To see whether the glass itself had relaxed, each full shell's form was undone, with any missing O put back in the best of up to 25 holes. A form one hop away wasn't, and may include such a gain. It's the end of one of the lowest few hops, and others may end lower. In, Ga and Zn count as bonded to O within 2.65, 2.35 and 2.5 Å, and to H within 2.45, 2.2 and 2.25. A bond to O is broken or made if it passes that by 0.15 Å on both sides. Coordinates are in Å from the O, the vacant site, the H or the middle of two H.", "film's_making": "The film is modelled by 8 cubic, periodic and stoichiometric cells of 180 atoms, with no surface and no hydrogen of their own. A learned potential cooled each from a melt, at 10 K/ps from 1,900 to 700 K, at no pressure. r²SCAN relaxed the cells to zero pressure, though a cube keeps a shear stress of about 1 GPa, and aged them: it put a vacancy (neutral, and +2) or a proton at each O, or a hydride beside each metal atom, relaxed, undid that and relaxed again, and kept any form that was over 0.04 eV lower with no O–O or metal–metal bond. A wider search can still find lower ones. A sputtered or ALD film isn't made so, and its structure may differ.", "known_errors": "At 34 sites r²SCAN's search was repeated with twice the effort and another seed. Of their 60 forms, 49 kept their energy within 0.05 eV. Seven came out lower, by up to 0.4 eV (about 30% of r²SCAN's gap), and four higher, by up to 0.75. Forms in five compositions were relaxed again in cells eight times as large, in r²SCAN at the lower cutoff and with no new search. Some bare vacancies then gave their electrons to the band, and fell by 0.4 to 1.5 eV (30% of r²SCAN's gap or more), so the small cell can hold forms that a film wouldn't. They were all three neutral ones whose filled level lay within 0.3 eV of the conduction edge, three of 13 from there to 0.7, and seven of nine at +1 within 0.6, but none of 13 deeper forms. With electrons kept at the defect, 39 levels moved by 0.05 eV (root mean square; 4% of that gap), and 81 formation energies by 0.06, but 20 others, in which more than five atoms move over 0.5 Å, by 0.18 (15%). At the same structures, 16 r²SCAN levels differed in VASP by 0.04 eV, and 40 formation energies by 0.07 (root mean squares; 3 and 5% of the gap). From each method's conduction edge, 29 levels lay on average 0.57 eV higher in r²SCAN than in the RPA with G₀W₀'s edge, and 0.40 higher in HSE06 (19 and 14% of G₀W₀'s gap). DD-PBE0's and HISS's differed from the RPA's by 2 and 5% of it (root mean squares), though their gaps are 17% wider. Where the ionised vacancy barely stays at its site, how far it settles depends on the search. ", "lab_check": "We found no measured thermodynamic level or formation energy of this defect in an amorphous film, so those and their trends with composition are unchecked. In crystalline ZnO, each method makes the vacancy deep, with no stable +1 charge, as is observed. Its filled level's depth there was 32% (1.0 eV) less than its absorption peak's energy in HSE06, which misses our bar of 0.8 eV, and 9 to 11% less in DD-PBE0 and HISS. With no bar set, 53 neutral vacancies' filled levels in amorphous InGaZnO₄ were compared with the mean optical depths of states in two sorts of transistor, which were put down to vacancies only by comparison with DFT. On average HSE06's were 17 and 31% too shallow, DD-PBE0's 36 and 13% too deep, and HISS's within 15%. HSE06's gap of amorphous InGaZnO₄ is 21% under measured ones, and DD-PBE0's and HISS's are 8 to 9% over.", "cell": {"atoms": "In36 Ga36 O108", "side_Å": 13.14, "film's_density_g/cm³": 6.02}, "site": "cell 1, site 140 (InGa2), an O that was chosen at random, apart from its cell's others", "that_O_in_the_perfect_film": {"its_metals_(and_how_many_O_each_has)": "Ga at 1.84 Å (4 O), Ga at 1.86 Å (4 O), In at 2.08 Å (6 O)", "Bader_charge_e": -1.32, "electron's_potential_energy_over_the_mean_at_O_eV": -0.05, "atoms_within_3.5_Å_xyz": "O 0.00 0.00 0.00; Ga 1.40 -1.19 0.06; Ga -1.53 -0.92 -0.50; In 0.60 1.96 -0.38; O -0.03 -0.52 2.61; O -2.42 0.46 -1.35; O 0.52 -2.69 0.69; O 2.62 1.10 -0.45; O 0.61 1.36 -2.46; O 1.59 -1.58 -1.82; O -2.15 -1.71 0.99; Ga -0.83 1.12 2.61; O -0.05 2.50 1.63; O -1.29 -1.65 -2.18; In -1.04 0.26 -3.14; Ga -0.72 -2.29 2.31; O 2.96 -1.34 0.93; O -1.13 3.11 -0.85"}, "cell's_gap_eV": {"r²SCAN": 1.6, "HSE06": 2.63, "DD-PBE0": 3.58, "HISS": 3.61, "HSE06, relaxed": 2.66}, "calculated_static_permittivity_in_the_correction": 12.9, "charges": [{"charge": "+2", "starting_structures": "30, of which 3 went to another place or bonding", "film's_change": {"furthest_move": "O by 0.91 Å", "move_over_0.5_Å": "10 O, 4 Ga and 3 In", "bonds_broken": "6 In–O and 7 Ga–O", "bonds_made": "3 In–O and 5 Ga–O"}, "atoms_within_3.5_Å_xyz": "Ga 1.43 -0.86 0.79; O 1.85 0.65 -0.15; O 0.07 -0.42 2.03; O -1.92 0.65 -1.01; In 0.53 2.18 -0.47; O 0.56 -2.50 0.64; Ga -2.31 -1.15 -0.69; Ga -0.80 1.13 2.49; O 0.62 1.46 -2.45; O -0.08 2.56 1.54; O -1.37 -1.66 -2.17; O -2.28 -1.79 1.01; In -1.00 0.26 -3.03; Ga -0.66 -2.20 2.25; O 1.69 -1.62 -2.27; In 2.51 0.41 -2.28; O -2.61 0.99 2.02", "formation_energy_eV": {"r²SCAN": 2.71, "HSE06": 2.83, "DD-PBE0": 3.65, "HISS": 3.81, "HSE06, relaxed": 2.9}, "of_which_the_images'_correction_in_r²SCAN_eV": 0.24, "a_lower_form_one_hop_away": {"hop": "the vacancy moves", "barrier_in_r²SCAN_eV": 0.78, "formation_energy_eV": {"r²SCAN": 2.27, "HSE06": 2.2, "DD-PBE0": 3.0, "HISS": 2.97, "HSE06, relaxed": 2.28}}}, {"charge": "+1", "starting_structures": "5, of which 5 gave electrons to the conduction band", "no_form": "r²SCAN found none here, and the hybrids weren't tried."}, {"charge": "0", "starting_structures": "32, of which 9 gave electrons to the conduction band", "trapped_electrons": {"of_the_highest_filled_level": "Ga with 3 O has 21% (and gains 0.60 e), In with 5 O has 18% (and gains 0.51 e)", "closest_of_those_metals": "Ga–In at 2.70 Å, against 3.28 in the perfect film"}, "film's_change": {"furthest_move": "Ga by 0.86 Å", "move_over_0.5_Å": "1 Ga and 1 O", "bonds_broken": "2 In–O", "bonds_made": "1 Ga–O"}, "atoms_within_3.5_Å_xyz": "Ga 1.25 -1.00 0.09; In 0.47 1.56 -0.24; O -1.97 0.55 -1.03; O -0.07 -0.48 2.54; Ga -2.32 -1.23 -0.71; O 0.48 -2.61 0.70; O 1.49 -1.55 -1.83; O 0.65 1.35 -2.42; O -0.11 2.49 1.68; O -2.23 -1.83 0.97; Ga -0.90 1.14 2.68; O 2.81 1.10 -0.50; O -1.47 -1.71 -2.26; In -1.00 0.25 -3.06; Ga -0.73 -2.28 2.25; O 2.90 -1.37 0.86; O -1.06 3.08 -0.83", "trapped_electrons'_Kohn–Sham_level_eV": {"r²SCAN": -0.44, "HSE06": -0.96, "DD-PBE0": -1.78, "HISS": -1.44, "HSE06, relaxed": -1.14}, "formation_energy_eV": {"r²SCAN": 3.79, "HSE06": 3.61, "DD-PBE0": 3.7, "HISS": 4.13, "HSE06, relaxed": 3.61}}], "level_(+2/0)_from_the_conduction_edge_eV": {"r²SCAN": 0.54, "HSE06": 0.39, "DD-PBE0": 0.02, "HISS": 0.16, "HSE06, relaxed": 0.35}, "that_level_with_the_lower_forms_one_hop_away_eV": {"r²SCAN": 0.76, "HSE06": 0.71, "DD-PBE0": 0.35, "HISS": 0.58, "HSE06, relaxed": 0.66}, "stable_charge_at_the_conduction_edge,_before_any_hop": {"r²SCAN": "+2", "HSE06": "+2", "DD-PBE0": "+2", "HISS": "+2", "HSE06, relaxed": "+2"}, "those_methods_agree_on_it": true, "notes": ["At charge +2, the film doesn't go back once the defect is undone, but in r²SCAN stays 0.53 eV over where it began."], "note_on_the_runs": "A run of rough relaxations has up to four, with the time of all and the steps of the longest.", "run_times": ["rough r²SCAN relaxations of a search, in our DFT code, 28 runs (179 to 180 atoms): 74 to 610 s each on 8 vCPUs (AMD EPYC).", "relaxations with a learned potential, and not DFT, 2 runs (179 atoms): 7 to 8 s each on one shared H100.", "r²SCAN relaxation and single point, in our DFT code, 3 runs (179 to 180 atoms): 254 to 297 s each on 8 vCPUs (AMD EPYC).", "single points in HSE06, DD-PBE0, HISS, with the search for lower states, in our DFT code, 3 runs (179 to 180 atoms): 38 to 61 s each on one H200.", "HSE06 relaxation and single point, in our DFT code, 3 runs (179 to 180 atoms): 20 to 27 s each on one H200.", "rough r²SCAN relaxations of a search, in our DFT code, 2 runs (179 atoms): 302 to 402 s each on 4 vCPUs (AMD EPYC).", "the molecule O₂ in each method, in our DFT code (2 atoms): 256 s on 8 vCPUs (AMD EPYC).", "r²SCAN force constants by finite differences, in our DFT code (180 atoms): 284 s on 8 vCPUs (AMD EPYC).", "rough r²SCAN relaxations of a search, in our DFT code (180 atoms): 9 s on one H200.", "r²SCAN relaxation and single point, in our DFT code (180 atoms): 14 s on one H200.", "single points in r²SCAN, HSE06, DD-PBE0, HISS, with the search for lower states, in our DFT code (180 atoms): 132 s on one H200.", "single points in HSE06, with the search for lower states, in our DFT code (180 atoms): 41 s on one H200."]}